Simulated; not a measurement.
{"formula": "BaPd(IO3)4", "space_group": "P1", "property": "relaxed structure and ground state", "method": {"name": "PBEsol", "program": "dft", "in_general": "The crystal is relaxed with density functional theory in a plane-wave PAW code, using PBEsol, a GGA functional, with spin. DFT starts from a learned potential's guess (PET-MAD or PET-OMat) where that lies near the starting structure, and from the starting structure too where the guess goes far. A few collinear magnetic orders are tried wherever a moment survives, and the relaxation keeps the starting symmetry unless such an order lowers it. All this is at 0 K, for perfectly ordered crystals, without zero-point energy, spin–orbit coupling, a Hubbard U or long-range dispersion forces."}, "structure": {"cell": {"a": 5.79, "b": 7.293, "c": 7.908, "alpha": 105.24, "beta": 93.6, "gamma": 113.33}, "sites": [["Ba", "1a", 0.0076, 0.0007, -0.006], ["Pd", "1a", 0.2147, 0.9961, 0.4758], ["I", "1a", 0.3043, 0.6879, 0.6859], ["I", "1a", 0.31, 0.6452, 0.1697], ["I", "1a", 0.6205, 0.3462, 0.8464], ["I", "1a", 0.6842, 0.3074, 0.338], ["O", "1a", 0.0275, 0.3911, 0.0942], ["O", "1a", 0.0726, 0.7757, 0.5938], ["O", "1a", 0.106, 0.7902, 0.2336], ["O", "1a", 0.1647, 0.6867, 0.8902], ["O", "1a", 0.2878, 0.2051, 0.7125], ["O", "1a", 0.3367, 0.2162, 0.355], ["O", "1a", 0.4253, 0.6487, 0.3918], ["O", "1a", 0.4908, 0.3238, 0.0522], ["O", "1a", 0.5785, 0.945, 0.7759], ["O", "1a", 0.6312, 0.6054, 0.8691], ["O", "1a", 0.6801, 0.0547, 0.2209], ["O", "1a", 0.8132, 0.335, 0.5665]], "relaxed_in": "PBEsol", "starting_structure": "a measured one from the Crystallography Open Database", "before_relaxation": {"space_group": "P1", "cell": {"a": 5.753, "b": 7.33, "c": 8.119, "alpha": 105.49, "beta": 94.39, "gamma": 112.42}, "sites": [["Ba", "1a", 0, 0, 0], ["Pd", "1a", 0.2128, 0.9973, 0.4757], ["I", "1a", 0.2985, 0.6913, 0.6889], ["I", "1a", 0.3077, 0.6441, 0.1756], ["I", "1a", 0.6072, 0.3428, 0.8489], ["I", "1a", 0.6821, 0.307, 0.3455], ["O", "1a", 0.0314, 0.3975, 0.0949], ["O", "1a", 0.0744, 0.7745, 0.5884], ["O", "1a", 0.1074, 0.7906, 0.2329], ["O", "1a", 0.1694, 0.6942, 0.8845], ["O", "1a", 0.2884, 0.212, 0.7066], ["O", "1a", 0.3424, 0.2166, 0.3568], ["O", "1a", 0.4244, 0.6466, 0.3865], ["O", "1a", 0.4844, 0.3097, 0.0453], ["O", "1a", 0.5784, 0.938, 0.7711], ["O", "1a", 0.6264, 0.6029, 0.8772], ["O", "1a", 0.6944, 0.0628, 0.227], ["O", "1a", 0.8134, 0.3406, 0.5641]]}}, "values": {"volume_Å3_per_atom": 16.14, "density_g_per_cm3": 5.39, "formation_energy_eV_per_atom": -0.752, "band_gap_eV": 1.94, "least_direct_gap_eV": 2.01, "magnetic_order": "none"}, "measured": ["Measured at an unlisted temperature: a = 5.753 Å, b = 7.330 Å, c = 8.119 Å, α = 105.49°, β = 94.39° and γ = 112.42° (Sun et al., Inorganic Chemistry, 2010; COD 4316840). The relaxed volume is 2.8% smaller. In the measured cell, the relaxed fractional coordinates put every atom within 0.10 Å of its measured place."], "notes_on_the_results": {"notes": ["Relaxed BaPd(IO₃)₄: space group P1, 18 atoms in the primitive cell, 16.14 Å³ per atom, 5.39 g/cm³", "Neighbours: Ba has 10 O at 2.70 to 3.28 Å [2 more O at 3.93 to 4.01 Å]. Pd has 4 O at 1.97 to 2.00 Å [PdO₄ square, angles 86 to 94°]. I1 and I2 have 4 O (3 at 1.83 to 1.88 and 1 at 2.45 Å) [IO₃ trigonal pyramid]. I3 and I4 have 3 O at 1.82 to 1.88 Å [IO₃ trigonal pyramid]. O1, O8, O9, O10 and O11 have 1 I at 1.82 to 1.85 Å and 1 Ba at 2.70 to 2.76 Å. O2, O5 and O6 have 1 I at 1.87 to 1.88 Å, 1 Pd at 1.97 to 2.00 Å (I–O–Pd 114 to 120°) and 1 Ba at 2.97 to 3.28 Å. O3 has 1 I at 1.88 Å, 1 Pd at 1.98 Å (I–O–Pd 116°) and 1 Ba at 2.89 Å. O4 has 2 I at 1.85 and 2.45 Å (131° apart) and 1 Ba at 2.74 Å. O7 has 2 I at 1.83 and 2.45 Å (139° apart). O12 has 1 I at 1.84 Å. The shortest Ba–Pd distance is 3.93 Å.", "Formation energy: −0.752 eV per atom, from bcc Ba (space group Im-3m), fcc Pd (space group Fm-3m), solid I₂ (space group Cmce) and O₂ molecules.", "Magnetism: no moments survive from a start with parallel spins.", "Band gap (PBEsol): 1.94 eV, indirect, from the zone-boundary point k = (0, 0, 0.5) to a point near k = (0.04, 0.42, −0.31). The least direct gap is 2.01 eV, at a point near k = (0.04, 0.46, −0.34). Here k is in the reciprocal axes of the conventional cell."]}, "run_times": {"this_calculation": ["PBEsol single point (18 atoms, 36 k-points, spin-polarised): 43 s on 4 vCPUs (Intel Xeon).", "PBEsol single point (18 atoms, 140 k-points): 28 s on 16 vCPUs (Intel Xeon).", "PBEsol relaxation (18 atoms, 36 k-points, 9 steps): 11 s on 16 vCPUs (AMD EPYC).", "PBEsol single point with band energies, 3 runs (18 atoms, 48 k-points): from 9 s (bands at 45 k-points) to 22 s (bands at 60 k-points) on 16 vCPUs, summing to 47 s.", "Together these used 26 vCPU-minutes."]}}